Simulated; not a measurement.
{"formula": "Co2Rh9Zn", "space_group": "P4/mmm", "property": "magnetic ground state among collinear orders", "method": {"name": "r²SCAN", "program": "dft", "known_error": "On metals of V to Ni other than oxides and halides in our tests, it told rightly whether a magnet has a net moment or is an antiferromagnet in 82 of 96, made strong magnets' net moments 14% too large on average, and gave moments to 13 of 22 that have no magnetic order. Its competing phases and elements may have used any of our builds. Put on one zero, their energies agreed within 0.13 meV per atom in nine of ten, but about one magnetic run in fifty ended in another state."}, "notes": ["The moments are spins alone, and a site's is that within a sphere whose radius is about 0.4 of its atom's shortest bond.", "A label such as Rh1 counts that element's sites, in the structure's order.", "Moments that are too large can reverse the polarisation's sign, as they do in iron.", "r²SCAN puts the magnetic metals Cr, Fe and Co too low in energy beside many of their compounds, so one that has been made can seem unstable, most of all where that element is among its competing phases.", "In our tests r²SCAN made most magnetic metals' net moments too large, a few by over half. A weak moment can be several times too large, and even a large one may not be real."], "caution": "Some of these results are doubtful; see the notes after them.", "values": {"magnetic_order": "ferromagnetic", "kind_of_order_is_decided_in_this_method": true, "net_moment_μB_per_formula_unit": 8.01, "magnetisation_T": 0.58, "site_moments_μB": {"Co": 2.28, "Rh1": 0.17, "Rh2": 0.54, "Rh3": 0.54, "Rh4": 0.39}, "spin_polarisation_at_fermi_level_percent": -29, "list_of_orders": [{"order": "parallel spins", "energy_meV_per_magnetic_atom": 0}, {"order": "spins opposed in none of the Co–Co pairs at 3.76 Å, none at 3.82 Å and all at 7.51 Å", "energy_meV_per_magnetic_atom": 0.3}, {"order": "spins opposed in none of the Co–Co pairs at 3.76 Å, all at 3.82 Å and all at 7.51 Å", "energy_meV_per_magnetic_atom": 66}, {"order": "spins opposed in 1/4 of the Co–Co pairs at 3.76 Å, none at 3.82 Å and none at 7.51 Å", "energy_meV_per_magnetic_atom": 70}, {"order": "spins opposed in all of the Co–Co pairs at 3.76 Å, none at 3.82 Å and none at 7.51 Å", "energy_meV_per_magnetic_atom": 140}]}, "structure": {"cell": {"a": 3.766, "c": 11.317}, "sites": [["Co", "2g", 0, 0, 0.3315], ["Rh", "1c", 0.5, 0.5, 0], ["Rh", "2e", 0, 0.5, 0.5], ["Rh", "2h", 0.5, 0.5, 0.3357], ["Rh", "4i", 0, 0.5, 0.1716], ["Zn", "1a", 0, 0, 0]], "relaxed_in": "r²SCAN", "starting_structure": "a calculated one from the Alexandria database"}, "ground_state": {"method": "r²SCAN", "program": "dft", "energy_above_hull_meV_per_atom": 46}, "notes_on_the_results": {"notes": ["By their coarse meshes of k-points, the list's energies can be several meV off.", "The polarisation is averaged over about 0.1 eV, and is negative since it favours the minority spin.", "This is the lowest state found from 15 collinear starts. The list's distances and energies, per Co, are from rougher runs with fewer k-points, on the structure relaxed from parallel spins. With the full k-points, and relaxed only where that promised a gain, the best other state lies 4.7 meV per Co higher. The list leaves out further states, from +71 up."]}}